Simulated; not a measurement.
{"formula": "La3Au", "space_group": "Pnma", "property": "electric field gradients and quadrupole couplings", "method": {"name": "r²SCAN", "program": "dft", "known_error": "These runs use the DFT code's usual PAW data, as the ground state did."}, "notes": ["The gradients are for atoms at rest. Vzz is the tensor's principal value of largest size. A coupling is the size of eQVzz/h, for the isotope's tabulated quadrupole moment Q (Stone, IAEA, INDC(NDS)-0833, 2021). A site's number counts its element's sites in the structure's order.", "Spin–orbit coupling is left out, which can move the gradients at and beside Au. In our tests it moved some heavy elements' by next to nothing, and Bi's in Bi₂Se₃ by over half.", "The gradients are those of the magnetic state, whose order, uneven filling of the orbitals or slight distortion can give a site a gradient or an asymmetry that the structure's symmetry forbids. Where it makes a site's atoms differ, the largest is given. An NQR line leaves out the hyperfine field of that order, which would split it."], "caution": "Some of these results are doubtful; see the notes after them.", "values": {"sites": {"La1": {"Vzz_1e21_V_per_m2": -10.8, "asymmetry": 0.39, "isotope": "139La", "quadrupole_coupling_size_MHz": 54.0, "highest_NQR_line_MHz": 11.4}, "La2": {"Vzz_1e21_V_per_m2": 7.86, "asymmetry": 0.66, "isotope": "139La", "quadrupole_coupling_size_MHz": 39.2, "highest_NQR_line_MHz": 8.0}, "Au": {"Vzz_1e21_V_per_m2": 29.8, "asymmetry": 0.06, "Vzz_axis": "at 52° to its shortest bond (to La)", "isotope": "197Au", "quadrupole_coupling_size_MHz": 394, "highest_NQR_line_MHz": 197}}}, "structure": {"cell": {"a": 7.386, "b": 10.58, "c": 6.918}, "sites": [["La", "4c", 0.0168, 0.25, 0.1409], ["La", "8d", 0.185, 0.0582, 0.6751], ["Au", "4c", 0.3882, 0.25, 0.9307]], "relaxed_in": "r²SCAN", "starting_structure": "a calculated one from the Alexandria database"}, "ground_state": {"method": "r²SCAN", "program": "dft", "energy_above_hull_meV_per_atom": null, "magnetic_order": "ferromagnetic", "kind_of_order_is_decided_in_this_method": false}, "notes_on_the_results": {"notes": ["Among the atoms of Au, Vzz lies along 2 different directions.", "By Löwdin's projections in the DFT code, Au's d orbitals hold 9.51 electrons, and dxy + dx²−y² − (dxz + dyz)/2 − dz² is 0.00, with z along the axis of Vzz. These counts move charge from anions to cations, so they compare only between sites with like neighbours, and to about 0.03 electron. A positive imbalance makes Vzz more positive, but uneven p orbitals, which aren't counted, often outweigh it.", "The gradient at Au is less sure than the known error says. Those of linear gold(I) were 11 to 38% too small, and those of square-planar gold(III) up to 1.9 mm/s off, most of all where the measured one is near zero.", "At La1 and La2, a coarser mesh of k-points may change the gradient by up to a quarter, or by 0.04 × 10²¹ V/m² where it is small.", "The remaining notes are on the crystal's structure and ground state.", "The magnetic order is undecided, since the lowest states are too close to rank with confidence. DFT often gives a metal weak moments that the real one lacks, so this one's may not be real.", "We don't give the energy above the hull, which is in doubt."]}, "run_times": {"this_property": ["r²SCAN single point with electric field gradients (16 atoms, 350 k-points, spin-polarised): 12 min on 16 vCPUs (Intel Xeon).", "r²SCAN single point with electric field gradients on a coarser k-mesh as a check (16 atoms, 180 k-points, spin-polarised): 1.8 min on 16 vCPUs (Intel Xeon).", "r²SCAN single point, 2 runs (16 atoms, 180 k-points, spin-polarised): 2.6 to 3.3 min each on 16 vCPUs (Intel Xeon).", "Together these used 5.3 vCPU-hours."]}}